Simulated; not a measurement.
{"material": "amorphous SiO₂/largely crystalline HfO₂ with an oxide layer of 75% Sc and 25% In", "family": "dipole layers between amorphous silica and largely crystalline hafnia", "design": {"dopant": "Sc", "codopant": "In", "share": 25}, "added_cations_1e14_per_cm2": {"In": 1.81, "Sc": 5.44}, "method": "Learned potentials made this structure. NEP89 quenched the two films, and PET-MAD relaxed them, and then, with every mass set to 25 u, melted the middle of the stack at 5000 K, held it at 3200 K for 4.5 ps, cooled it to 1400 K in 9 ps and then to 100 K, and relaxed it. r²SCAN at 500 eV (PAW, Γ point, dipole correction) then relaxed it for up to 12 steps, towards 0.12 eV/Å. Atoms tagged 0 stayed where the potentials put them, and those tagged 2 moved as one body. The undoped stacks' and crystalline oxides' values were calculated beforehand in the DFT code, with the same PAW files. A threshold shift is the vacuum step of a blank, which is the same stack with a layer of HfO₂, less this stack's.", "check_against_measurements": "This method missed its check: for six elements, differences between mean shifts were 0.32 V off, where 0.25 was allowed and predicting no change gives 0.44. That supports a large change's direction, and not its size. The other quantities are unchecked. No measured shift was compared for In. Measured with Sc alone, in other stacks: −0.05 V for a whole film of its oxide, with fixed charge taken out (Adachi et al., ECS Transactions 11(4), 157, 2007).", "limits": "There is no silicon channel, gate metal or fixed charge, and the layer was put at the interface by hand. The potentials have no explicit long-range electrostatics. PET-MAD's energies favour large dipoles more than r²SCAN's do, so it probably exaggerates differences between layers. The slab's free faces can set its gap. The melt's height is fixed by an assumed volume for each oxide, which the added thickness mostly repeats.", "note": "This is one small glass. Its step scatters from glass to glass by 0.6 to 1.2 V, depending on the layer, so only the mean of many is a prediction. A state's shares are as the DFT code divides it among the atoms, and another division would give other shares.", "zero_of_the_shifts": "The blank only adds HfO₂ to HfO₂, which should shift nothing, yet its vacuum step lies 0.26 ± 0.05 V from that of the stack with no layer, for an unknown cause. So the zero of these shifts is unsure by about that much, and those from the blank were mostly more negative than the measured ones. This layer's mean shift is negative from the blank and positive from the stack with no layer, so the calculation doesn't show which way it moves a threshold.", "threshold_shift_of_all_cells_V": {"mean": -0.006, "standard_error": 0.071, "cells": 124, "mean_from_the_stack_with_no_layer": 0.261}, "r2SCAN": {"vacuum_step_hafnia_less_silica_eV": -1.241, "slab_gap_eV": 3.839, "highest_filled_state_shares": {"O": 0.95, "Si": 0.0, "Hf": 0.04, "Sc": 0.0, "In": 0.0}, "lowest_empty_state_shares": {"O": 0.51, "Si": 0.04, "Hf": 0.07, "Sc": 0.1, "In": 0.28}, "threshold_shift_V": -0.385, "largest_force_left_eV_per_angstrom": 0.109, "dopants": {"In": {"effective_coordination_number": 5.08, "oxygen_bond_angstrom": 2.154, "share_of_its_oxygens_on_Si": 0.33, "share_of_its_oxygens_on_Hf": 0.75}, "Sc": {"effective_coordination_number": 4.72, "oxygen_bond_angstrom": 2.067, "share_of_its_oxygens_on_Si": 0.58, "share_of_its_oxygens_on_Hf": 0.54}}, "Si_O_Si_bridges": 40, "oxygens_on_one_Si": 16, "O_O_bonds": 0}, "structure_from_the_learned_potentials": {"cell_angstrom": [10.5, 10.5, 29.0], "elements": "O Si O O O O O O O O O O O Si Si Si O O Si Si O O O O Si Si O Si Si O Si O Si O O O O Si O Si Si O O O Si O O O O O Si O O O O O O O Si O Si O Si O O Si Si Si Si O O O O Hf O O O Hf O O O Hf O O Hf O O Hf Hf O O Hf O O O O Hf O O O O Hf Hf O Hf O Hf Hf O Hf O O O Hf O O Hf O O Hf O O O Hf Hf O Hf O O O O Hf Hf O O Hf O O O O O Hf O O Sc O Sc Sc O O O O O Sc Sc In In O Sc O O O O O", "tags": "10011000111011110011001000001110011011000111110101101001111000011100110012112122211122112221111112212122222121121222112122112111221221122111222111111111111111111111", "positions_angstrom": [[1.439, 9.193, 14.907], [8.002, 7.991, 6.138], [7.133, 3.147, 7.509], [7.941, 6.489, 9.551], [1.46, 6.982, 10.449], [8.863, 3.274, 5.601], [6.727, 7.056, 5.752], [1.797, 2.548, 8.588], [0.201, 6.114, 14.496], [4.777, 3.262, 11.221], [4.634, 5.257, 12.947], [3.029, 1.208, 6.674], [10.33, 2.006, 10.602], [6.688, 10.313, 11.703], [0.616, 1.884, 14.002], [4.092, 5.704, 14.381], [7.755, 9.486, 5.476], [6.931, 1.698, 5.252], [4.491, 4.839, 11.388], [4.488, 8.472, 15.509], [6.109, 5.636, 7.884], [7.339, 0.576, 7.613], [0.651, 4.432, 9.755], [2.779, 5.827, 8.49], [5.842, 5.8, 6.297], [6.678, 1.872, 8.38], [9.803, 2.257, 8.057], [6.895, 0.259, 6.054], [4.832, 9.038, 9.536], [2.49, 5.302, 14.588], [0.966, 4.678, 14.632], [10.271, 7.116, 8.269], [10.006, 3.238, 6.738], [9.983, 9.364, 12.988], [9.474, 1.734, 13.962], [5.298, 10.439, 6.056], [5.6, 5.623, 10.522], [6.163, 2.498, 11.387], [10.113, 4.796, 7.184], [2.876, 5.554, 6.89], [8.895, 7.682, 8.928], [6.904, 2.171, 9.941], [1.272, 9.668, 10.252], [5.94, 9.938, 10.311], [2.088, 8.436, 10.85], [4.052, 10.052, 15.591], [8.03, 8.326, 7.723], [2.96, 4.99, 10.945], [1.516, 6.285, 6.305], [5.843, 1.125, 12.211], [1.055, 9.561, 13.385], [4.183, 9.732, 8.222], [7.316, 3.334, 12.152], [0.881, 2.665, 6.089], [4.234, 6.1, 6.166], [9.101, 8.767, 10.056], [3.932, 7.38, 14.349], [3.666, 8.526, 10.527], [1.9, 5.535, 9.851], [3.01, 3.944, 6.697], [10.464, 6.344, 6.845], [6.355, 4.455, 5.482], [4.367, 0.51, 7.26], [0.925, 3.428, 13.545], [1.978, 8.591, 12.489], [6.342, 6.358, 9.29], [2.219, 2.569, 7.008], [7.271, 3.165, 5.896], [0.368, 2.832, 9.303], [5.636, 7.765, 9.046], [9.401, 7.14, 5.839], [5.075, 1.674, 8.162], [0.414, 9.964, 19.878], [9.212, 10.05, 23.32], [3.551, 7.782, 16.701], [8.583, 9.71, 18.596], [5.711, 8.586, 21.926], [5.991, 5.839, 19.575], [2.211, 0.809, 21.74], [2.212, 3.334, 21.928], [7.462, 0.843, 23.696], [7.412, 8.526, 17.269], [0.546, 4.701, 19.608], [4.207, 4.773, 19.549], [7.46, 7.468, 22.216], [3.96, 6.094, 23.688], [7.477, 2.192, 16.37], [9.22, 1.107, 16.127], [2.212, 10.051, 23.321], [3.963, 8.902, 23.747], [9.21, 0.803, 21.737], [5.482, 0.941, 19.636], [9.446, 2.045, 17.987], [6.201, 4.756, 17.803], [2.058, 1.619, 17.937], [5.731, 10.124, 17.956], [7.558, 3.283, 18.219], [3.962, 0.844, 23.691], [2.212, 8.584, 21.929], [9.034, 4.697, 17.827], [5.712, 6.06, 21.735], [2.371, 5.628, 19.611], [3.961, 2.219, 22.221], [9.211, 3.329, 21.932], [5.712, 4.803, 23.317], [7.458, 3.653, 23.746], [3.96, 7.47, 22.218], [9.221, 5.86, 19.628], [7.46, 8.902, 23.743], [4.186, 8.607, 18.51], [4.023, 10.014, 19.923], [0.463, 3.65, 23.746], [7.552, 7.085, 20.206], [5.712, 10.052, 23.32], [9.213, 8.581, 21.928], [0.459, 6.092, 23.696], [9.371, 0.775, 19.656], [8.973, 7.264, 18.069], [9.215, 6.053, 21.735], [2.189, 0.588, 19.664], [2.206, 6.058, 21.738], [3.962, 3.653, 23.746], [7.483, 1.759, 19.919], [0.082, 8.643, 18.368], [0.461, 7.464, 22.221], [0.0, 10.165, 16.944], [4.361, 3.944, 17.293], [0.796, 7.162, 17.028], [0.462, 8.9, 23.748], [7.461, 6.094, 23.688], [2.246, 9.475, 18.174], [2.211, 4.802, 23.319], [7.46, 2.216, 22.222], [0.461, 7.229, 19.95], [3.716, 7.27, 19.918], [0.462, 2.216, 22.22], [5.711, 3.336, 21.926], [5.919, 7.492, 18.273], [3.851, 1.974, 20.137], [7.571, 4.535, 19.92], [5.714, 0.81, 21.739], [9.212, 4.801, 23.32], [0.459, 0.841, 23.692], [0.523, 1.966, 20.11], [10.009, 10.184, 10.86], [4.776, 5.113, 15.67], [8.892, 2.294, 12.063], [5.614, 1.11, 16.352], [6.06, 8.351, 15.665], [0.844, 1.593, 15.554], [2.484, 4.659, 17.759], [8.202, 0.487, 11.562], [4.18, 2.359, 16.089], [2.036, 0.176, 16.47], [1.837, 7.285, 15.41], [0.761, 3.321, 18.011], [8.164, 8.786, 14.128], [5.608, 2.316, 18.152], [9.652, 6.063, 16.423], [0.345, 4.184, 16.035], [7.93, 10.137, 15.782], [6.773, 9.086, 12.721], [8.455, 7.497, 15.667], [1.313, 0.702, 13.112]]}, "structure_after_r2SCAN": {"cell_angstrom": [10.5, 10.5, 29.0], "elements": "O Si O O O O O O O O O O O Si Si Si O O Si Si O O O O Si Si O Si Si O Si O Si O O O O Si O Si Si O O O Si O O O O O Si O O O O O O O Si O Si O Si O O Si Si Si Si O O O O Hf O O O Hf O O O Hf O O Hf O O Hf Hf O O Hf O O O O Hf O O O O Hf Hf O Hf O Hf Hf O Hf O O O Hf O O Hf O O Hf O O O Hf Hf O Hf O O O O Hf Hf O O Hf O O O O O Hf O O Sc O Sc Sc O O O O O Sc Sc In In O Sc O O O O O", "tags": "10011000111011110011001000001110011011000111110101101001111000011100110012112122211122112221111112212122222121121222112122112111221221122111222111111111111111111111", "positions_angstrom": [[1.791, 9.37, 14.801], [8.002, 7.991, 6.138], [7.133, 3.147, 7.509], [7.967, 6.479, 9.548], [1.473, 6.963, 10.461], [8.863, 3.274, 5.601], [6.727, 7.056, 5.752], [1.797, 2.548, 8.588], [0.654, 6.214, 14.377], [4.822, 3.244, 11.206], [4.884, 5.268, 12.876], [3.029, 1.208, 6.674], [10.367, 2.007, 10.594], [6.746, 10.313, 11.701], [1.009, 2.016, 13.846], [4.524, 5.81, 14.327], [7.755, 9.486, 5.476], [6.931, 1.698, 5.252], [4.567, 4.828, 11.36], [4.955, 8.58, 15.389], [6.109, 5.636, 7.884], [7.339, 0.576, 7.613], [0.686, 4.43, 9.773], [2.779, 5.827, 8.49], [5.842, 5.8, 6.297], [6.678, 1.872, 8.38], [9.803, 2.257, 8.057], [6.895, 0.259, 6.054], [4.871, 9.039, 9.522], [2.939, 5.428, 14.606], [1.429, 4.788, 14.544], [10.271, 7.116, 8.269], [10.006, 3.238, 6.738], [10.192, 9.509, 12.954], [9.855, 1.928, 13.878], [5.298, 10.439, 6.056], [5.641, 5.604, 10.465], [6.204, 2.474, 11.399], [10.113, 4.796, 7.184], [2.876, 5.554, 6.89], [8.895, 7.682, 8.928], [6.924, 2.152, 9.939], [1.32, 9.644, 10.271], [5.963, 9.943, 10.322], [2.142, 8.402, 10.834], [4.515, 10.156, 15.478], [8.03, 8.326, 7.723], [3.024, 5.012, 10.965], [1.516, 6.285, 6.305], [5.885, 1.104, 12.224], [1.286, 9.679, 13.299], [4.183, 9.732, 8.222], [7.359, 3.299, 12.169], [0.881, 2.665, 6.089], [4.234, 6.1, 6.166], [9.111, 8.779, 10.05], [4.395, 7.49, 14.223], [3.71, 8.467, 10.473], [1.941, 5.526, 9.872], [3.01, 3.944, 6.697], [10.464, 6.344, 6.845], [6.355, 4.455, 5.482], [4.367, 0.51, 7.26], [1.408, 3.552, 13.446], [2.114, 8.561, 12.471], [6.372, 6.371, 9.269], [2.219, 2.569, 7.008], [7.271, 3.165, 5.896], [0.376, 2.844, 9.298], [5.702, 7.791, 9.015], [9.401, 7.14, 5.839], [5.075, 1.674, 8.162], [0.965, 10.065, 19.769], [9.779, 10.121, 23.209], [4.036, 7.887, 16.579], [9.092, 9.836, 18.504], [6.278, 8.657, 21.816], [6.544, 5.934, 19.467], [2.779, 0.88, 21.629], [2.779, 3.405, 21.818], [8.029, 0.914, 23.585], [7.924, 8.649, 17.215], [1.099, 4.798, 19.5], [4.768, 4.865, 19.441], [8.028, 7.539, 22.106], [4.527, 6.165, 23.577], [8.007, 2.312, 16.283], [9.721, 1.204, 16.043], [2.779, 10.122, 23.21], [4.53, 8.973, 23.637], [9.777, 0.874, 21.626], [6.035, 1.027, 19.528], [9.977, 2.162, 17.887], [6.758, 4.86, 17.694], [2.584, 1.72, 17.801], [6.283, 10.207, 17.847], [8.103, 3.389, 18.142], [4.529, 0.915, 23.581], [2.779, 8.655, 21.818], [9.571, 4.815, 17.742], [6.279, 6.131, 21.624], [2.929, 5.708, 19.51], [4.528, 2.29, 22.11], [9.778, 3.4, 21.821], [6.279, 4.874, 23.206], [8.026, 3.724, 23.636], [4.527, 7.541, 22.107], [9.778, 5.963, 19.522], [8.028, 8.973, 23.632], [4.708, 8.702, 18.381], [4.568, 10.106, 19.795], [1.03, 3.722, 23.636], [8.108, 7.187, 20.088], [6.28, 10.123, 23.209], [9.78, 8.652, 21.818], [1.026, 6.163, 23.586], [9.926, 0.875, 19.552], [9.524, 7.386, 17.979], [9.782, 6.124, 21.625], [2.74, 0.688, 19.54], [2.773, 6.129, 21.627], [4.529, 3.724, 23.635], [8.038, 1.853, 19.824], [0.636, 8.739, 18.263], [1.028, 7.535, 22.111], [0.503, 10.294, 16.885], [4.918, 4.043, 17.188], [1.306, 7.289, 16.87], [1.029, 8.971, 23.637], [8.028, 6.166, 23.577], [2.776, 9.587, 18.052], [2.778, 4.873, 23.209], [8.028, 2.287, 22.111], [1.022, 7.322, 19.835], [4.254, 7.366, 19.792], [1.029, 2.287, 22.11], [6.278, 3.407, 21.815], [6.448, 7.588, 18.167], [4.406, 2.06, 20.019], [8.118, 4.632, 19.83], [6.281, 0.881, 21.628], [9.779, 4.872, 23.209], [1.026, 0.912, 23.581], [1.085, 2.06, 19.996], [10.058, 10.199, 10.834], [5.298, 5.266, 15.582], [8.976, 2.32, 12.083], [6.187, 1.218, 16.253], [6.534, 8.472, 15.551], [1.292, 1.679, 15.387], [3.038, 4.728, 17.658], [8.257, 0.518, 11.589], [4.789, 2.494, 15.951], [2.518, 0.286, 16.338], [2.274, 7.449, 15.213], [1.292, 3.433, 17.889], [8.358, 8.854, 14.079], [6.156, 2.413, 18.061], [10.133, 6.192, 16.309], [0.806, 4.283, 15.936], [8.366, 10.281, 15.688], [6.899, 9.086, 12.708], [8.916, 7.624, 15.6], [1.588, 0.786, 12.938]]}, "run_times": ["melt and quench of 2 cells with the learned potential PET-MAD, 64 runs (164 atoms): 2,433 to 5,319 s each on 4 vCPUs (AMD EPYC, Intel Xeon).", "r²SCAN relaxation, 126 runs (164 atoms): 102 to 1,076 s each on 16 vCPUs (AMD EPYC, Intel Xeon).", "HSE06 single point, 4 runs (164 atoms): 652 to 1,494 s each on 16 vCPUs (AMD EPYC, Intel Xeon)."]}